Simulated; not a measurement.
{"formula": "La4As2O4S5", "space_group": "P1", "property": "Bader charges", "method": {"name": "r²SCAN, with Bader's analysis of the density", "program": "our DFT code", "known_error": "In our tests on over 100 crystals, our DFT code's and VASP's mean charges of an element differed by 0.01 e in the median, and by about 0.3 e at most, in perchlorates, where our DFT code's match a calculation with all the electrons."}, "notes": ["Sites are numbered by element in the order of the structure's list, and are given only where an element's atoms differ by 0.05 e or more.", "A Bader charge is not an oxidation state: in a salt it's usually smaller, and in an alloy it also counts how the atoms share the space.", "Our own script averages the atoms' charges, and gives any maximum of the density on a bond between two like atoms of a non-metal or metalloid to those atoms.", "The remaining notes are on the crystal's structure and ground state.", "The gap in r²SCAN is typically 20 to 30% too narrow, by our tests."], "caution": "The crystal's structure or ground state is in some doubt; see the notes after the results.", "values": {"mean_charges_e": {"La": 2.09, "As": 0.85, "O": -1.34, "S": -0.93}, "charges_of_unlike_sites_e": {"S1": -0.71, "S2": -0.99, "S3": -1.0, "S4": -0.97, "S5": -0.99}, "mean_basin_volumes_Å3": {"La": 19.9, "As": 20.6, "O": 13.4, "S": 28.2}}, "structure": {"cell": {"a": 4.19, "b": 8.306, "c": 9.572, "alpha": 100.17, "beta": 104.66, "gamma": 92.24}, "sites": [["La", "1a", 0, 0, 0], ["La", "1a", 0.0089, 0.4961, 0.9889], ["La", "1a", 0.3453, 0.1878, 0.7309], ["La", "1a", 0.3503, 0.6951, 0.7333], ["As", "1a", 0.6344, 0.9479, 0.3474], ["As", "1a", 0.9014, 0.3907, 0.369], ["O", "1a", 0.4285, 0.4695, 0.8575], ["O", "1a", 0.4327, 0.9724, 0.8719], ["O", "1a", 0.926, 0.2172, 0.8624], ["O", "1a", 0.9342, 0.7253, 0.8667], ["S", "1a", 0.086, 0.1383, 0.3808], ["S", "1a", 0.5248, 0.2996, 0.1539], ["S", "1a", 0.7236, 0.7532, 0.1745], ["S", "1a", 0.7192, 0.423, 0.5729], ["S", "1a", 0.781, 0.8895, 0.5735]], "relaxed_in": "r²SCAN", "starting_structure": "a calculated one from the Materials Project"}, "ground_state": {"method": "r²SCAN", "program": "our DFT code", "energy_above_hull_meV_per_atom": 47, "magnetic_order": "none"}, "notes_on_the_results": {"notes": ["The remaining notes are on the crystal's structure and ground state.", "The crystal's relaxation moved far from the starting structure."]}, "run_times": {"this_property": ["Our DFT code, r²SCAN single point with Bader charges (15 atoms, 144 k-points): 25 s on 16 vCPUs (AMD EPYC)."]}}